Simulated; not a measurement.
{"film": "amorphous InGaZnO₄", "defect": "an added H₂ molecule", "series": "H₂ molecules in amorphous InGaZnO₄, from site to site", "method": "Plane-wave PAW DFT in our DFT code, at the one k-point (¼, ¼, ¼) and at the film's own fixed lattice. r²SCAN found the structures, with the middle of a smooth cutoff at 330 eV in the searches and then at 540 eV. HSE06, DD-PBE0 and HISS are single points at those structures, at 510 eV. DD-PBE0 has 1/ε∞ = 0.276 of exact exchange, by the film's calculated ε∞, and HISS is a double range-separated hybrid. An even number of electrons was relaxed without spin, and then tested for a lower magnetic state in r²SCAN, but in the hybrids only at saddles with a narrow gap. \"HSE06, relaxed\" is no single point, but has each structure converged again in HSE06. At each charge DFT relaxed starting structures about the site, and for a full shell that stayed there a learned potential proposed more. The lowest form at the site was taken, which needn't be the lowest in the cell. Where hops were searched, it then settled, step by step, into any lower minimum that it reaches with its electrons kept, either over less than 0.2 eV or, if that minimum is no hop away, by a way no higher than its lowest hop. Values are for the settled form unless they say otherwise. Only intact H₂ was searched, and a split pair may lie lower. Its turning is treated as a harmonic vibration, which is crude in a wide void. A formation energy has the Fermi level at the conduction edge, counts O from ½O₂ and H from ½H₂ at rest, and has Kumagai and Oba's correction for a charge's images. A level (q/q′) is the Fermi level at which those charges tie. Levels are counted from the same method's conduction edge in the perfect cell, with its atoms at rest, so a negative one is in the gap and a positive one in the band. That edge is at Γ, from a 2×2×2 mesh. Electrons that spread over more than a quarter of the atoms are the band's, and give no value. Atoms' shares and charges, lengths and harmonic wavenumbers are r²SCAN's. A free energy adds the ideal gas and three modes for each atom that comes or goes, and no other change in the film's vibrations or edges. To see whether the glass itself had relaxed, each full shell's form was undone, with any missing O put back in the best of up to 25 holes. A form one hop away wasn't, and may include such a gain. It's the end of one of the lowest few hops, and others may end lower. In, Ga and Zn count as bonded to O within 2.65, 2.35 and 2.5 Å, and to H within 2.45, 2.2 and 2.25. A bond to O is broken or made if it passes that by 0.15 Å on both sides. Coordinates are in Å from the O, the vacant site, the H or the middle of two H.", "film's_making": "The film is modelled by 8 cubic, periodic and stoichiometric cells of 168 atoms, with no surface and no hydrogen of their own. A learned potential cooled each from a melt, at 10 K/ps from 1,900 to 700 K, at no pressure. r²SCAN relaxed the cells to zero pressure, though a cube keeps a shear stress of about 1 GPa, and aged them: it put a vacancy (neutral, and +2) or a proton at each O, or a hydride beside each metal atom, relaxed, undid that and relaxed again, and kept any form that was over 0.04 eV lower with no O–O or metal–metal bond. A wider search can still find lower ones. A sputtered or ALD film isn't made so, and its structure may differ.", "known_errors": "At 34 sites r²SCAN's search was repeated with twice the effort and another seed. Of their 60 forms, 49 kept their energy within 0.05 eV. Seven came out lower, by up to 0.4 eV (about 30% of r²SCAN's gap), and four higher, by up to 0.75. Forms in five compositions were relaxed again in cells eight times as large, in r²SCAN at the lower cutoff and with no new search. Some bare vacancies then gave their electrons to the band, and fell by 0.4 to 1.5 eV (30% of r²SCAN's gap or more), so the small cell can hold forms that a film wouldn't. They were all three neutral ones whose filled level lay within 0.3 eV of the conduction edge, three of 13 from there to 0.7, and seven of nine at +1 within 0.6, but none of 13 deeper forms. With electrons kept at the defect, 39 levels moved by 0.05 eV (root mean square; 4% of that gap), and 81 formation energies by 0.06, but 20 others, in which more than five atoms move over 0.5 Å, by 0.18 (15%). At the same structures, 16 r²SCAN levels differed in VASP by 0.04 eV, and 40 formation energies by 0.07 (root mean squares; 3 and 5% of the gap). From each method's conduction edge, 29 levels lay on average 0.57 eV higher in r²SCAN than in the RPA with G₀W₀'s edge, and 0.40 higher in HSE06 (19 and 14% of G₀W₀'s gap). DD-PBE0's and HISS's differed from the RPA's by 2 and 5% of it (root mean squares), though their gaps are 17% wider.", "lab_check": "We found no measured energy of H₂ in such a film, so that is unchecked. In crystalline ZnO, r²SCAN's harmonic H–H stretch was 1.4% under the one that measured lines imply.", "cell": {"atoms": "In24 Ga24 Zn24 O96", "side_Å": 12.93, "film's_density_g/cm³": 5.84}, "site": "cell 2, site 86, an O that was chosen beside its cell's widest void", "cell's_gap_eV": {"r²SCAN": 1.43, "HSE06": 2.58, "DD-PBE0": 3.53, "HISS": 3.49, "HSE06, relaxed": 2.64}, "charges": [{"charge": "0", "starting_structures": "33, of which 9 went to another place or bonding", "hydrogen_is": "H₂", "hydrogen": [{"nearest_O_Å": 2.081, "other_H_Å": 0.752, "Bader_charge_e": 0.06}, {"nearest_O_Å": 2.294, "other_H_Å": 0.752, "Bader_charge_e": -0.08}], "from_the_chosen_site_Å": 2.43, "film's_change": {"furthest_move": "Zn by 0.57 Å", "move_over_0.5_Å": "1 Zn", "bonds_made": "1 Zn–O"}, "atoms_within_3.5_Å_xyz": "H -0.20 0.16 -0.28; H 0.20 -0.16 0.28; O -1.42 1.38 -1.44; O 0.03 -2.25 1.22; Ga 0.58 -2.45 -0.51; O 0.49 2.60 0.47; O 2.20 -1.59 -1.08; Zn -1.67 -1.58 1.93; O -2.90 -0.35 0.95; Ga 0.40 2.07 2.27; O 0.68 0.42 3.02; Zn 3.11 -0.44 0.22; O 2.80 1.14 -0.92; O -0.65 -2.54 -1.84; In -1.49 3.02 -0.03; Ga -0.35 1.91 -2.83; Ga 1.93 2.75 -0.71; O 0.59 0.34 -3.37", "H's_wavenumbers_cm⁻¹": [4208, 660, 588, 481, 310, 251], "formation_energy_eV": {"r²SCAN": 0.1, "HSE06": 0.24, "DD-PBE0": 0.24, "HISS": 0.25, "HSE06, relaxed": 0.24}, "to_add_for_a_free_energy_eV": {"for its H, against 0.05 bar of H₂": {"100 °C": 0.6, "250 °C": 0.81, "400 °C": 1.02}}}], "note_on_the_runs": "A run of rough relaxations has up to four, with the time of all and the steps of the longest.", "run_times": ["rough r²SCAN relaxations of a search, in our DFT code, 10 runs (168 to 170 atoms): 65 to 641 s each on 4 vCPUs (AMD EPYC).", "relaxations with a learned potential, and not DFT (170 atoms): 7 s on one shared H100.", "rough r²SCAN relaxations of a search, in our DFT code (168 atoms): 36 s on 8 vCPUs (AMD EPYC).", "r²SCAN relaxation and single point, in our DFT code, 3 runs (168 to 170 atoms): 148 to 227 s each on 8 vCPUs (AMD EPYC, Intel Xeon).", "single points in HSE06, DD-PBE0, HISS, with the search for lower states, in our DFT code (170 atoms): 47 s on one H200.", "HSE06 relaxation and single point, in our DFT code (170 atoms): 26 s on one H100.", "r²SCAN force constants by finite differences, in our DFT code (170 atoms): 407 s on 8 vCPUs (AMD EPYC).", "the molecule H₂ in each method, in our DFT code (2 atoms): 114 s on 8 vCPUs (AMD EPYC).", "single points in HSE06, DD-PBE0, HISS, with the search for lower states, in our DFT code (168 atoms): 45 s on one H100.", "HSE06 relaxation and single point, in our DFT code (168 atoms): 28 s on one H200.", "single points in r²SCAN, HSE06, DD-PBE0, HISS, with the search for lower states, in our DFT code (168 atoms): 114 s on one H200.", "single points in HSE06, with the search for lower states, in our DFT code (168 atoms): 34 s on one H200."]}